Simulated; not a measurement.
{"formula": "Sc3CSF", "space_group": "P2_1/m", "property": "electric field gradients and quadrupole couplings", "method": {"name": "r²SCAN", "program": "dft", "known_error": "In our tests on 74 crystals, none a known magnet or with a U, 83 quadrupole couplings lay typically 10% from the measured ones, but small ones can be far off, and in four salts with nearly degenerate d orbitals Fe's Mössbauer splittings were mostly 1.6 to 3 times too large."}, "notes": ["The gradients are for atoms at rest. Vzz is the tensor's principal value of largest size. A coupling is the size of eQVzz/h, for the isotope's tabulated quadrupole moment Q (Stone, IAEA, INDC(NDS)-0833, 2021). A site's number counts its element's sites in the structure's order.", "The gradients are those of the magnetic state, whose order, uneven filling of the orbitals or slight distortion can give a site a gradient or an asymmetry that the structure's symmetry forbids. Where it makes a site's atoms differ, the largest is given. An NQR line leaves out the hyperfine field of that order, which would split it."], "caution": "Some of these results are doubtful; see the notes after them.", "values": {"sites": {"Sc1": {"Vzz_1e21_V_per_m2": 1.3, "asymmetry": 0.41, "Vzz_axis": "at 50° to its shortest bond (to C)", "isotope": "45Sc", "quadrupole_coupling_size_MHz": 6.9, "highest_NQR_line_MHz": 1.45}, "Sc2": {"Vzz_1e21_V_per_m2": -2.13, "asymmetry": 0.74, "Vzz_axis": "at 65° to its shortest bond (to F)", "isotope": "45Sc", "quadrupole_coupling_size_MHz": 11.3, "highest_NQR_line_MHz": 2.29}, "Sc3": {"Vzz_1e21_V_per_m2": 2.82, "asymmetry": 0.35, "Vzz_axis": "towards a neighbouring F", "isotope": "45Sc", "quadrupole_coupling_size_MHz": 15.0, "highest_NQR_line_MHz": 3.17}, "C": {"Vzz_1e21_V_per_m2": 0.38, "asymmetry": 0.37}, "S": {"Vzz_1e21_V_per_m2": 2.48, "asymmetry": 0.07, "isotope": "33S", "quadrupole_coupling_size_MHz": 4.16, "highest_NQR_line_MHz": 2.08}, "F": {"Vzz_1e21_V_per_m2": -2.35, "asymmetry": 0.11}}}, "structure": {"cell": {"a": 7.074, "b": 3.43, "c": 7.755, "beta": 98.85}, "sites": [["Sc", "2e", 0.0756, 0.25, 0.3553], ["Sc", "2e", 0.2087, 0.25, 0.9458], ["Sc", "2e", 0.6359, 0.25, 0.3533], ["C", "2e", 0.1512, 0.25, 0.6554], ["S", "2e", 0.6543, 0.25, 0.6944], ["F", "2e", 0.6186, 0.25, 0.0745]], "relaxed_in": "r²SCAN", "starting_structure": "a calculated one from the Alexandria database"}, "ground_state": {"method": "r²SCAN", "program": "dft", "energy_above_hull_meV_per_atom": 91, "magnetic_order": "ferromagnetic", "kind_of_order_is_decided_in_this_method": false}, "notes_on_the_results": {"notes": ["At Sc1, a coarser mesh of k-points changes the gradient by 17%.", "At Sc2, a coarser mesh of k-points changes the gradient by 19%.", "At C, S and F, a coarser mesh of k-points may change the gradient by up to a quarter, or by 0.04 × 10²¹ V/m² where it is small.", "The remaining notes are on the crystal's structure and ground state.", "DFT often gives a metal weak moments that the real one lacks, so this one's may not be real."]}, "run_times": {"this_property": ["r²SCAN single point with electric field gradients, 2 runs (12 atoms, spin-polarised): 39 s (480 k-points) and 7.4 min (1,008 k-points) on 16 vCPUs (AMD EPYC)."]}}